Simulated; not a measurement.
{"formula": "NaMo3O4(PO4)3", "space_group": "P-1", "property": "a calculation that gave no result", "of": {"calculation": "magnetocrystalline anisotropy", "settings": {"functional": "r2SCAN", "self-consistent": false}}, "method": {"name": "magnetocrystalline anisotropy, for the crystal as relaxed in r²SCAN+U (U = 2.7 eV on Mo)", "program": "dft"}, "notes": ["The remaining notes are on the crystal's structure and ground state.", "The gap in r²SCAN+U may be too narrow, but a U on Mo or W can also open a gap in a crystal that is really a metal.", "r²SCAN+U can choose the wrong magnetic order, or give one to a crystal that really has none.", "A U can give moments to a compound with one d electron that really has none, as it does the metal SrVO₃, and VO₂, whose ions really pair."], "structure": {"cell": {"a": 6.421, "b": 7.596, "c": 12.842, "alpha": 79.6, "beta": 78.93, "gamma": 82.52}, "sites": [["Na", "2i", 0.0909, 0.3117, 0.3252], ["Mo", "2i", 0.0863, 0.2536, 0.8375], ["Mo", "2i", 0.2966, 0.7871, 0.4613], ["Mo", "2i", 0.4372, 0.7956, 0.8542], ["P", "2i", 0.0769, 0.1613, 0.1021], ["P", "2i", 0.1892, 0.1484, 0.5795], ["P", "2i", 0.4399, 0.5141, 0.6839], ["O", "2i", 0.0197, 0.248, 0.5138], ["O", "2i", 0.0811, 0.9603, 0.101], ["O", "2i", 0.1029, 0.5773, 0.1806], ["O", "2i", 0.1226, 0.2656, 0.9885], ["O", "2i", 0.1372, 0.7648, 0.835], ["O", "2i", 0.1209, 0.1739, 0.6964], ["O", "2i", 0.2116, 0.9455, 0.5797], ["O", "2i", 0.2497, 0.1933, 0.1641], ["O", "2i", 0.2789, 0.5912, 0.6105], ["O", "2i", 0.2935, 0.9669, 0.3645], ["O", "2i", 0.3418, 0.3891, 0.7837], ["O", "2i", 0.3584, 0.5821, 0.3756], ["O", "2i", 0.3602, 0.0206, 0.8576], ["O", "2i", 0.3957, 0.231, 0.5264], ["O", "2i", 0.4037, 0.6901, 0.9809], ["O", "2i", 0.4791, 0.332, 0.2726]], "relaxed_in": "r²SCAN+U (U = 2.7 eV on Mo)", "starting_structure": "a measured one from the Crystallography Open Database"}, "ground_state": {"method": "r²SCAN+U", "program": "dft", "energy_above_hull_meV_per_atom": 3, "magnetic_order": "ferrimagnetic"}, "notes_on_the_results": {"notes": ["The anisotropy is not settled, since second variation couldn't be solved, and self-consistent runs alone aren't made for an order of so low a symmetry. The finest k-mesh has 32 points, with a smearing of 0.05 eV.", "The remaining notes are on the crystal's structure and ground state.", "Its opposed Mo moments are equal, as in an antiferromagnet, and it counts as ferrimagnetic only because no symmetry relates their sites."]}, "run_times": {"this_calculation": ["r²SCAN single point with force-theorem magnetic anisotropy, stopped by an error (46 atoms, 18 k-points, spin-polarised): 99 s on 16 vCPUs (AMD EPYC).", "r²SCAN single point, 2 runs (46 atoms, spin-polarised): 46 s (18 k-points) and 89 s (32 k-points) on 16 vCPUs (AMD EPYC).", "pymatgen, Ewald sums of magnetic dipoles: 1 s on 4 vCPUs (AMD EPYC).", "Together these used 62 vCPU-minutes."]}}